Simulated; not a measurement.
{"formula": "BiNiIn2S6", "space_group": "P2_1/m", "property": "effective masses", "method": {"name": "r²SCAN+rVV10 without spin–orbit coupling or phonons, as the bare bands' conductivity masses, averaged over each edge's carriers at 300 K", "program": "The DFT code and BoltzTraP2 26.3.1", "known_error": "We have no test on magnets, whose masses depend strongly on the functional."}, "notes": ["The layers lie in the bc plane.", "By the lengths of its bonds it only just counts as layered, so the mass within its layers needn't be that of separate sheets.", "A carrier's mass is the harmonic mean over directions.", "The distance to the next band is the least at one k-point, among the states within 0.1 eV of the edge.", "The moments are held in their order, which a real crystal may have lost at 300 K. Another order, even of nearly the same energy, can halve or double a heavy mass.", "Values are capped at 50 mₑ. A heavier mass is only rough, and the interpolation's noise can make it far too light.", "The remaining notes are on the crystal's structure and ground state.", "r²SCAN's large moments can open a gap in a chalcogenide or pnictide of Fe, Co or Ni that is really a metal, as FeSe is, though a real gap may also be over twice as wide.", "r²SCAN+rVV10 can choose the wrong magnetic order, or give one to a crystal that really has none."], "caution": "Some of these results are doubtful; see the notes after them.", "values": {"electron_mass_mₑ": 1.1, "electron_masses_by_direction_mₑ": {"along b": 0.41, "at 5° from the normal to the ab plane": 6.2, "at 5° from a": "over 50"}, "electron_mass_within_layers_mₑ": 0.77, "electron_density_of_states_mass_mₑ": 3.1, "effective_density_of_conduction_states_at_300_K_per_cm3": 1.4e+20, "distance_to_the_next_conduction_band_of_its_spin_eV": 0.01, "hole_mass_mₑ": 1.8, "hole_masses_by_direction_mₑ": {"at 5° from c": 1.3, "along b": 1.5, "at 5° from the normal to the bc plane": 5.5}, "hole_mass_within_layers_mₑ": 1.4, "hole_density_of_states_mass_mₑ": 2.9, "effective_density_of_valence_states_at_300_K_per_cm3": 1.2e+20, "distance_to_the_next_valence_band_of_its_spin_eV": 0.08}, "structure": {"cell": {"a": 11.292, "b": 3.79, "c": 12.317, "beta": 115.08}, "sites": [["Bi", "2e", 0.1008, 0.25, 0.3925], ["Ni", "2e", 0.5872, 0.25, 0.893], ["In", "2e", 0.224, 0.25, 0.7743], ["In", "2e", 0.4626, 0.25, 0.3616], ["S", "2e", 0.3221, 0.25, 0.1301], ["S", "2e", 0.4296, 0.25, 0.7134], ["S", "2e", 0.654, 0.25, 0.5756], ["S", "2e", 0.6567, 0.25, 0.0849], ["S", "2e", 0.8676, 0.25, 0.3964], ["S", "2e", 0.9951, 0.25, 0.7742]], "relaxed_in": "r²SCAN+rVV10", "starting_structure": "a calculated one from the Open Quantum Materials Database"}, "ground_state": {"method": "r²SCAN+rVV10", "program": "dft", "energy_above_hull_meV_per_atom": 127, "magnetic_order": "antiferromagnetic"}, "notes_on_the_results": {"notes": ["Electrons: 0.41 mₑ along b, 6.17 at 5° from the normal to the ab plane and 54 at 5° from a, with a harmonic mean of 1.14. Within the layers the mass runs from 0.41 mₑ along b to 6.87 along c, with a harmonic mean of 0.77. Their density-of-states mass, with all bands and valleys, is 3.09 mₑ. At the edge's own wavevector, the next band of its spin lies 0.07 eV higher. Among the states within 0.1 eV of the edge, that vertical distance falls to about 0.01 eV.", "The gap of these bands, 0.26 eV, is well under HSE06's, 1.13, but HSE06 can overstate the gaps of such compounds, so either may be the nearer.", "The real crystal may be a metal, without these band edges.", "The magnetic cell is twice as large as the crystal's primitive cell. That folds the bands, so the next band can be the same one, brought from another wavevector.", "The remaining notes are on the crystal's structure and ground state.", "The ground state's band edges weren't searched for again with spin–orbit coupling, so its gap with that may be too wide."]}, "run_times": {"this_property": ["r²SCAN+rVV10 single point with band energies, 8 runs (40 atoms, 45 k-points, spin-polarised): from 59 s (bands at 2 k-points) to 6.4 min (bands at 160 k-points) on 16 vCPUs (AMD EPYC), summing to 31 min.", "BoltzTraP2, band interpolation and Boltzmann transport (40 atoms, 20 bands, 504 irreducible k-points): 6 s on 4 vCPUs (Intel Xeon).", "Together these used 8.2 vCPU-hours."]}}